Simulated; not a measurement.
{"formula": "Tl4GeS4", "space_group": "Cc", "property": "electric field gradients and quadrupole couplings", "method": {"name": "r²SCAN+rVV10", "program": "dft", "known_error": "In our tests on 74 crystals, 83 quadrupole couplings of various elements lay typically 10% from the measured ones, and within 25% four times in five, though small ones can be far off."}, "notes": ["The gradients are for atoms at rest. Vzz is the tensor's principal value of largest size. A coupling is the size of eQVzz/h, for the isotope's tabulated quadrupole moment Q (Stone, IAEA, INDC(NDS)-0833, 2021). A site's number counts its element's sites in the structure's order.", "Spin–orbit coupling is left out, which can move the gradients at and beside Tl. In our tests it moved some heavy elements' by next to nothing, and Bi's in Bi₂Se₃ by over half.", "We haven't compared a gradient at Tl1, Tl2, Tl3 and Tl4 with measurement, so the known error doesn't cover it.", "The remaining notes are on the crystal's structure and ground state.", "The gap in r²SCAN+rVV10 is typically 20 to 30% too narrow, by our tests.", "With spin–orbit coupling a gap in r²SCAN+rVV10 is usually too narrow, so it needn't be nearer the real one than the gap without."], "caution": "Some of these results are doubtful; see the notes after them.", "values": {"sites": {"Tl1": {"Vzz_1e21_V_per_m2": -11.7, "asymmetry": 0.54}, "Tl2": {"Vzz_1e21_V_per_m2": 9.61, "asymmetry": 0.14}, "Tl3": {"Vzz_1e21_V_per_m2": -11.2, "asymmetry": 0.43}, "Tl4": {"Vzz_1e21_V_per_m2": -13.1, "asymmetry": 0.85}, "Ge": {"Vzz_1e21_V_per_m2": -0.78, "asymmetry": 0.89, "isotope": "73Ge", "quadrupole_coupling_size_MHz": 3.69, "highest_NQR_line_MHz": 0.573}, "S1": {"Vzz_1e21_V_per_m2": 11.1, "asymmetry": 0.1, "Vzz_axis": "towards a neighbouring Ge", "isotope": "33S", "quadrupole_coupling_size_MHz": 18.6, "highest_NQR_line_MHz": 9.3}, "S2": {"Vzz_1e21_V_per_m2": 11.7, "asymmetry": 0.3, "Vzz_axis": "towards a neighbouring Ge", "isotope": "33S", "quadrupole_coupling_size_MHz": 19.6, "highest_NQR_line_MHz": 9.94}, "S3": {"Vzz_1e21_V_per_m2": 11.8, "asymmetry": 0.06, "Vzz_axis": "towards a neighbouring Ge", "isotope": "33S", "quadrupole_coupling_size_MHz": 19.8, "highest_NQR_line_MHz": 9.88}, "S4": {"Vzz_1e21_V_per_m2": 10.7, "asymmetry": 0.43, "Vzz_axis": "towards a neighbouring Ge", "isotope": "33S", "quadrupole_coupling_size_MHz": 18.0, "highest_NQR_line_MHz": 9.25}}}, "structure": {"cell": {"a": 12.585, "b": 11.177, "c": 7.548, "beta": 112.21}, "sites": [["Tl", "4a", 0, 0.007, 0], ["Tl", "4a", 0.0919, 0.2939, 0.9849], ["Tl", "4a", 0.1627, 0.3714, 0.5048], ["Tl", "4a", 0.2978, 0.1136, 0.4102], ["Ge", "4a", 0.3719, 0.2121, 0.9559], ["S", "4a", 0.2009, 0.1444, 0.7662], ["S", "4a", 0.3459, 0.3602, 0.1311], ["S", "4a", 0.4582, 0.2812, 0.7704], ["S", "4a", 0.4701, 0.0606, 0.1367]], "relaxed_in": "r²SCAN+rVV10", "starting_structure": "a measured one from the Crystallography Open Database"}, "ground_state": {"method": "r²SCAN+rVV10", "program": "dft", "energy_above_hull_meV_per_atom": 0, "magnetic_order": "none"}, "notes_on_the_results": {"notes": ["By Löwdin's projections, S1's p orbital along the axis of Vzz holds 1.32 electrons, and the two across it 1.63 each on average; S2's p orbital along the axis of Vzz holds 1.32 electrons, and the two across it 1.64 each on average; S3's p orbital along the axis of Vzz holds 1.31 electrons, and the two across it 1.64 each on average. These counts move charge from anions to cations, so they compare only between sites with like neighbours, and to about 0.03 electron. In our tests such counts followed large changes of a gradient, but not always those of about 10%.", "Where the asymmetry is near 1, Vzz's sign and axis say little."]}, "run_times": {"this_property": ["r²SCAN+rVV10 single point with electric field gradients (18 atoms, 80 k-points): 14 s on 16 vCPUs (AMD EPYC).", "r²SCAN+rVV10 single point (18 atoms, 80 k-points): 22 s on 16 vCPUs (AMD EPYC).", "Together these used 9.6 vCPU-minutes."]}}